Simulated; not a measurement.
{"formula": "SrCrF6", "space_group": "R-3", "property": "orbital make-up of the electronic states", "method": {"name": "r²SCAN+U (U = 1 eV on Cr), with Löwdin's projections of the states", "program": "our DFT code", "known_error": "In our tests on eleven compounds of Cr to Ni, VASP's U, which acts on other orbitals than our DFT code's, gave the d states 1 to 9 points more of the valence edge, in one made the lowest empty state another band's, and moved the d states' centre up by up to 0.4 eV and the anion's p down by up to 0.6 in the five where those were compared, while another choice of orbitals often changes a share by 10 to 60% of itself."}, "notes": ["Our DFT code projects the states on free atoms' orbitals, made orthogonal by Löwdin's method, and our own script averages over energy, so counts and shares are approximate.", "A shell's centre is the mean energy of the middle 80% of its filled states, over all its element's atoms, and its marks are the means around their 10% and 90% points. Its count includes its share of the bonds, so a formally empty shell has one too.", "What a shell has below the lowest energy that is counted, as in the 2s bands of N, O and F, is left out, so its count can be short.", "Energies are from the valence-band top, and states are counted down to −12 eV. A shell may have gaps between its marks, so its centre is a mean and needn't be a level. Weight in a distant band can pull a mark far out, and the centre too.", "The U lowers the filled states of the shell that it acts on and raises the empty ones, so these figures depend on its size.", "The shares of the highest filled and the lowest empty state are means over any states that are degenerate with them. Those within 0.3 eV can differ, since a flatter band nearby can outweigh that state.", "The rest of the states lies in shells that aren't named, such as most elements' outer s, or in no orbital, as between the atoms. Most metals' empty p shells aren't projected on, so their neighbours' counts and shares take in part of that weight.", "The empty d shell of Sr is projected on for the shares, and not for the counts.", "The d shell of Sr is wide enough to take in part of the neighbours' states, so its weight in the filled states can be too high.", "The remaining notes are on the crystal's structure and ground state.", "In our tests on five chlorides and bromides, the gap in r²SCAN with a U was up to 1.5 eV too narrow. We have tested no fluoride, whose gap may be several eV too narrow.", "r²SCAN+U can choose the wrong magnetic order, or give one to a crystal that really has none."], "caution": "The crystal's structure or ground state is in some doubt; see the notes after the results.", "structure": {"cell": {"a": 5.292, "c": 14.748}, "sites": [["Sr", "3a", 0, 0, 0], ["Cr", "3b", 0, 0, 0.5], ["F", "18f", 0.0227, 0.291, 0.4278]], "relaxed_in": "r²SCAN+U (U = 1 eV on Cr)", "starting_structure": "a calculated one from the Open Quantum Materials Database"}, "values": {"filled_shells": {"Cr 3d": {"electrons_per_atom": 3.6, "centre_eV": -3.3, "lower_mark_eV": -5.0, "upper_mark_eV": -0.1}, "F 2p": {"electrons_per_atom": 5.6, "centre_eV": -2.94, "lower_mark_eV": -4.6, "upper_mark_eV": -1.7}}, "shares_within_0.3_eV_of_the_valence_band_top_percent": {"Cr 3d": 55, "F 2p": 40, "Sr 4d": 1, "the rest": 4}, "shares_within_0.3_eV_of_the_conduction_band_bottom_percent": {"Cr 3d": 70, "F 2p": 25, "Sr 4d": 1, "the rest": 4}, "shares_of_the_highest_filled_state_percent": {"Cr 3d": 54, "F 2p": 43, "the rest": 3}, "shares_of_the_lowest_empty_state_percent": {"Cr 3d": 72, "F 2p": 21, "Sr 4d": 4, "the rest": 3}, "other_spins_edge_below_the_valence_band_top_eV": 1.6, "other_spins_edge_above_the_conduction_band_bottom_eV": 1.53, "top_and_bottom_have_opposite_spins": false}, "ground_state": {"method": "r²SCAN+U", "program": "our DFT code", "energy_above_hull_meV_per_atom": 31, "magnetic_order": "ferromagnetic", "kind_of_order_is_decided_in_this_method": false}, "notes_on_the_results": {"notes": ["The remaining notes are on the crystal's structure and ground state.", "The crystal's relaxation began in space group P-1 with 8 atoms in the primitive cell, and ended within 0.03 Å of the higher symmetry of space group R-3.", "The crystal lies 31 meV per atom above another structure of this formula, one from the Materials Project in space group C2/m.", "The magnetic order is undecided, since the lowest states are too close to rank with confidence.", "The gap depends on the order: in r²SCAN+U and on the same k-points, another state, with opposed spins and no net moment, has a gap that is 0.09 eV wider.", "The electrons with a U may settle in several states, and this is the lowest that a search found in this cell."]}, "run_times": {"this_property": ["Our DFT code, r²SCAN+U single point with density of states, 2 runs (8 atoms, 210 k-points, 2,002-point k-mesh for the density of states, spin-polarised): 49 to 72 s each on 16 vCPUs (AMD EPYC).", "Of these, the runs added for the analysis of the shells (methods run: r²SCAN+U) used 13 vCPU-minutes.", "Of these, the runs added for the analysis of the band edges (methods run: r²SCAN+U) used 19 vCPU-minutes.", "A calculation may also rest on runs that weren't added for it."]}}